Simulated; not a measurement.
{"formula": "AgPdAuF6", "space_group": "P4_2nm", "property": "effective masses", "method": {"name": "r²SCAN without spin–orbit coupling or phonons, as the bare bands' conductivity masses, averaged over each edge's carriers at 300 K", "program": "The DFT code and BoltzTraP2 26.3.1"}, "notes": ["A carrier's mass is the harmonic mean over directions.", "The distance to the next band is the least at one k-point, among the states within 0.1 eV of the edge.", "Spin–orbit coupling on its heavy atoms can change the masses markedly.", "Coordinates of k are in the reciprocal axes of the conventional cell.", "The remaining notes are on the crystal's structure and ground state.", "r²SCAN puts Cu's and Ag's filled d levels too high, so such a compound's gap is typically 1 to 2 eV too narrow, and can close.", "With spin–orbit coupling a gap in r²SCAN is usually too narrow, so it needn't be nearer the real one than the gap without."], "caution": "Some of these results are doubtful; see the notes after them.", "values": {"electron_mass_mₑ": 1.6, "electron_masses_by_direction_mₑ": {"in the ab plane": 1.1, "along c": 11}, "electron_density_of_states_mass_mₑ": 2.0, "effective_density_of_conduction_states_at_300_K_per_cm3": 6.9e+19, "conduction_bottom_at": "A", "distance_to_the_next_conduction_band_eV": 0.0, "hole_mass_mₑ": 7.5, "hole_masses_by_direction_mₑ": {"in the ab plane": 5.7, "along c": 21}, "hole_density_of_states_mass_mₑ": 16, "effective_density_of_valence_states_at_300_K_per_cm3": 1.6e+21, "valence_top_at": "near k = (0.25, 0.25, 0)", "distance_to_the_next_valence_band_eV": 0.0}, "structure": {"cell": {"a": 5.067, "c": 10.548}, "sites": [["Ag", "2a", 0, 0, 0], ["Pd", "2a", 0, 0, 0.3348], ["Au", "2a", 0, 0, 0.6713], ["F", "4c", 0.1831, 0.1831, 0.475], ["F", "4c", 0.1873, 0.1873, 0.1959], ["F", "4c", 0.2267, 0.2267, 0.8346]], "relaxed_in": "r²SCAN", "starting_structure": "a calculated one from the Alexandria database"}, "ground_state": {"method": "r²SCAN", "program": "dft", "energy_above_hull_meV_per_atom": 100, "magnetic_order": "none"}, "notes_on_the_results": {"notes": ["HSE06 puts the valence top at A, so the holes' masses may differ from these.", "The gap of these bands, 0.57 eV, is well under HSE06's with spin–orbit coupling, 1.05, so their edges may be other states than the real ones, or have other shapes."], "on_the_method": {"known_error": "We have no test on bands as narrow as its holes', whose masses depend strongly on the functional, and whose real carriers often hop as small polarons."}}, "run_times": {"this_property": ["r²SCAN single point with band energies, 3 runs (18 atoms, 72 k-points): from 14 s (bands at 1 k-point) to 24 s (bands at 30 k-points) on 4 vCPUs (AMD EPYC), summing to 59 s.", "r²SCAN single point with band energies, 4 runs (18 atoms, 72 k-points): from 28 s (bands at 169 k-points) to 47 s (bands at 320 k-points) on 16 vCPUs, summing to 2.6 min.", "BoltzTraP2, band interpolation and Boltzmann transport (18 atoms, 8 bands, 420 irreducible k-points): 13 s on 4 vCPUs (Intel Xeon).", "Together these used 46 vCPU-minutes."]}}